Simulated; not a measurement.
{"formula": "Mg2SnNb2O8", "space_group": "C2/c", "property": "orbital make-up of the electronic states", "method": {"name": "r²SCAN, with Löwdin's projections of the states", "program": "our DFT code", "known_error": "In our tests on 61 crystals, our DFT code and VASP agreed within 0.05 eV on a centre and 1 point on a share nine times in ten, but another choice of orbitals often changes a share by 10 to 60% of itself, and typically moves a centre by 0.1 eV, or by 0.3 for an early metal's d and 0.7 for a metal's p."}, "notes": ["Our DFT code projects the states on free atoms' orbitals, made orthogonal by Löwdin's method, and our own script averages over energy, so counts and shares are approximate.", "A shell's centre is the mean energy of the middle 80% of its filled states, over all its element's atoms, and its marks are the means around their 10% and 90% points. Its count includes its share of the bonds, so a formally empty shell has one too.", "What a shell has below the lowest energy that is counted, as in the 2s bands of N, O and F, is left out, so its count can be short.", "Energies are from the valence-band top, and states are counted down to −12 eV, or −17 for Sn 5s. A shell may have gaps between its marks, so its centre is a mean and needn't be a level. Weight in a distant band can pull a mark far out, and the centre too.", "The shares of the highest filled and the lowest empty state are means over any states that are degenerate with them. Those within 0.3 eV can differ, since a flatter band nearby can outweigh that state.", "The rest of the states lies in shells that aren't named, such as most elements' outer s, or in no orbital, as between the atoms. Most metals' empty p shells aren't projected on, so their neighbours' counts and shares take in part of that weight.", "These states are calculated without spin–orbit coupling, which would split Sn 5p.", "The remaining notes are on the crystal's structure and ground state.", "The gap in r²SCAN is typically 20 to 30% too narrow, by our tests."], "values": {"filled_shells": {"Sn 5s": {"electrons_per_atom": 1.8, "centre_eV": -3.7, "lower_mark_eV": -7.3, "upper_mark_eV": -0.1}, "Sn 5p": {"electrons_per_atom": 0.8, "centre_eV": -4.6, "lower_mark_eV": -6.1, "upper_mark_eV": -2.4}, "Nb 4d": {"electrons_per_atom": 2.5, "centre_eV": -4.85, "lower_mark_eV": -6.2, "upper_mark_eV": -2.7}, "O 2p": {"electrons_per_atom": 5.0, "centre_eV": -3.58, "lower_mark_eV": -5.7, "upper_mark_eV": -2.1}}, "shares_within_0.3_eV_of_the_valence_band_top_percent": {"O 2p": 45, "Sn 5s": 38, "Nb 4d": 10, "Sn 5p": 2, "the rest": 5}, "shares_within_0.3_eV_of_the_conduction_band_bottom_percent": {"Nb 4d": 75, "O 2p": 16, "Sn 5p": 4, "the rest": 5}, "shares_of_the_highest_filled_state_percent": {"O 2p": 48, "Sn 5s": 37, "Nb 4d": 9, "Sn 5p": 2, "the rest": 4}, "shares_of_the_lowest_empty_state_percent": {"Nb 4d": 78, "O 2p": 11, "Sn 5p": 5, "the rest": 5}}, "structure": {"cell": {"a": 20.671, "b": 5.995, "c": 5.234, "beta": 91.21}, "sites": [["Mg", "8f", 0.2314, 0.1387, 0.2453], ["Sn", "4e", 0, 0.1991, 0.25], ["Nb", "8f", 0.1269, 0.3254, 0.7281], ["O", "8f", 0.0695, 0.1159, 0.6117], ["O", "8f", 0.0834, 0.4186, 0.032], ["O", "8f", 0.1926, 0.3889, 0.4504], ["O", "8f", 0.1957, 0.1456, 0.8825]], "relaxed_in": "r²SCAN", "starting_structure": "a calculated one from the Materials Project"}, "ground_state": {"method": "r²SCAN", "program": "our DFT code", "energy_above_hull_meV_per_atom": 93, "magnetic_order": "none"}, "run_times": {"this_property": ["Our DFT code, r²SCAN single point with density of states (26 atoms, 5×5×5 k-mesh, 1,100-point k-mesh for the density of states): 68 s on 16 vCPUs (AMD EPYC)."]}}